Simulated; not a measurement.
{"series": "A free film of ZrO2 with faces that come from the fluorite cube's {110}, 8 layers of cations thick, at its crystal's own lattice, with 2 × (H2O taken up) on each face of the cell", "what_changes": "the phase and its face", "about": "These values are gathered from the members' own records, and the series may have further members that aren't given here. A pair of members is compared in the methods that have both. The methods disagree on it if two put it in opposite orders, each by more than any stated margin, and it's otherwise too close to tell if one is within that margin. Signs are counted likewise. A percentage is null where the mean size is within the margin. Agreement between methods doesn't show that they're right.", "quantities": [{"quantity": "the mean surface energy of its two faces, against free H2O at 0 K, in J/m²", "methods_and_checks": ["Single points, in VASP unless another code is named, on r²SCAN+rVV10 structures that the learned potential PET-MAD searched, at 0 K with static nuclei. One-shot HSE06 is HSE06's energy and levels on r²SCAN+rVV10's orbitals, without self-consistency. r²SCAN+rVV10's adsorption energies of water, with no vibrations, against 10 heats measured on oxides' powders: 39% off on average (our mark is 25%), and 10 are too large in size; the changes between them are 59% off (mark 50%), and 26 of 33 go the right way. This missed our marks. r²SCAN+rVV10's adsorption energies of water and ammonia, with no vibrations, against 6 from thermal desorption off single faces of TiO2 and MgO: 24% off on average (our mark is 25%), and 5 are too large in size; the changes between them are 40% off (mark 50%), and 6 of 6 go the right way. This met our marks. r²SCAN+rVV10's surface energies with water, against 7 measured on powders: 62% off on average (our mark is 25%), and 0 are too large in size; the changes between them are 92% off (mark 50%), and 13 of 17 go the right way. This missed our marks. A search with twice the effort, from another seed, found a lower form, by over 0.02 J/m², in 3 of 34 films with an ending or moved ions that keep their phase. The largest gain was 0.09 J/m², or 8% of their mean surface energy. The records give the forms so found, but a film with no such start may have missed as much."], "members": [{"member": "cubic (Fm-3m), (110)", "note": "It has left its phase, as it was cut, and its middle fits the polar orthorhombic (Pca2₁) crystal."}, {"member": "monoclinic (P2₁/c), (-101)", "r²SCAN+rVV10": 0.221, "r²SCAN": 0.114, "PBEsol": 0.07, "LDA": -0.031, "one-shot HSE06": 0.129}, {"member": "monoclinic (P2₁/c), (011)", "r²SCAN+rVV10": 0.264, "r²SCAN": 0.149, "PBEsol": 0.155, "LDA": 0.081, "one-shot HSE06": 0.145}, {"member": "monoclinic (P2₁/c), (101)", "r²SCAN+rVV10": 0.43, "r²SCAN": 0.303, "PBEsol": 0.278, "LDA": 0.225, "one-shot HSE06": 0.297}, {"member": "monoclinic (P2₁/c), (110)", "r²SCAN+rVV10": 0.287, "r²SCAN": 0.173, "PBEsol": 0.114, "LDA": 0.035, "one-shot HSE06": 0.17}, {"member": "non-polar orthorhombic (Pbcn), (011)", "note": "A film that we count as having left this phase is 0.41 J/m² lower in r²SCAN+rVV10. ZrO2's free Pbcn crystal isn't quite a minimum in r²SCAN+rVV10. Any faces with which it leaves its phase are passed over, so its faces needn't be those that it has at other thicknesses. The bare film that its change counts from lies on another cut of the crystal, so that change includes rearranging the film from one cut to the other. The bare film that its change counts from is only metastable, 0.10 J/m² over one that has left the phase, in r²SCAN+rVV10.", "r²SCAN+rVV10": 0.41, "r²SCAN": 0.315, "PBEsol": 0.274, "LDA": 0.198, "one-shot HSE06": 0.364}, {"member": "non-polar orthorhombic (Pbcn), (101)", "note": "A film that we count as having left this phase is 0.13 J/m² lower in r²SCAN+rVV10. ZrO2's free Pbcn crystal isn't quite a minimum in r²SCAN+rVV10. Any faces with which it leaves its phase are passed over, so its faces needn't be those that it has at other thicknesses.", "r²SCAN+rVV10": 0.277, "r²SCAN": 0.186, "PBEsol": 0.148, "LDA": 0.065, "one-shot HSE06": 0.255}, {"member": "polar orthorhombic (Pca2₁), (011)", "note": "A film that we count as having left this phase is 0.09 J/m² lower in r²SCAN+rVV10. Its faces have over 11 μC/cm² of uncancelled charge. The bare film that its change counts from is only metastable, 0.37 J/m² over one that has left the phase, in r²SCAN+rVV10."}, {"member": "polar orthorhombic (Pca2₁), (101)", "note": "A film that we count as having left this phase is 0.34 J/m² lower in r²SCAN+rVV10. Its faces have over 11 μC/cm² of uncancelled charge. Any faces with which it leaves its phase are passed over, so its faces needn't be those that it has at other thicknesses. It lies on another cut of the crystal than the one that breaks the fewest bonds, on which it ended higher or left its phase. Its cut leaves part of a rumpled layer on each face, so each of its layers here joins parts of two. Like films may lie on either cut, and a difference between them can be mainly due to that. The bare film that its change counts from lies on another cut of the crystal, so that change includes rearranging the film from one cut to the other. The bare film that its change counts from is only metastable, 0.24 J/m² over one that has left the phase, in r²SCAN+rVV10."}, {"member": "polar orthorhombic (Pca2₁), (110)", "r²SCAN+rVV10": 0.198, "r²SCAN": 0.075, "PBEsol": 0.071, "LDA": -0.016, "one-shot HSE06": 0.067}, {"member": "tetragonal (P4₂/nmc), (100)", "r²SCAN+rVV10": 0.314, "r²SCAN": 0.181, "PBEsol": 0.125, "LDA": 0.069, "one-shot HSE06": 0.177}, {"member": "tetragonal (P4₂/nmc), (112)", "note": "A film that we count as having left this phase is 0.10 J/m² lower in r²SCAN+rVV10. Any faces with which it leaves its phase are passed over, so its faces needn't be those that it has at other thicknesses. The bare film that its change counts from is only metastable, 0.11 J/m² over one that has left the phase, in r²SCAN+rVV10.", "r²SCAN+rVV10": 0.227, "r²SCAN": 0.094, "PBEsol": 0.12, "LDA": 0.082, "one-shot HSE06": 0.094}], "agreement": {"margin": 0.02, "all methods": {"on_each_member's_sign": {"agree": 7, "disagree": 1, "too_close_to_tell": 1}, "on_each_pair's_order": {"agree": 21, "disagree": 6, "too_close_to_tell": 9}}, "r²SCAN against r²SCAN+rVV10": {"on_each_member's_sign": {"agree": 9, "disagree": 0}, "on_each_pair's_order": {"agree": 29, "disagree": 0, "too_close_to_tell": 7}, "mean_difference": -0.115, "mean_absolute_difference_as_percent_of_the_mean_size": 39.5, "mean_absolute_difference_in_changes_between_members_as_percent_of_their_mean_size": 19.6}, "PBEsol against r²SCAN+rVV10": {"on_each_member's_sign": {"agree": 9, "disagree": 0}, "on_each_pair's_order": {"agree": 25, "disagree": 3, "too_close_to_tell": 8}, "mean_difference": -0.141, "mean_absolute_difference_as_percent_of_the_mean_size": 48.4, "mean_absolute_difference_in_changes_between_members_as_percent_of_their_mean_size": 35.0}, "LDA against r²SCAN+rVV10": {"on_each_member's_sign": {"agree": 7, "disagree": 1, "too_close_to_tell": 1}, "on_each_pair's_order": {"agree": 24, "disagree": 2, "too_close_to_tell": 10}, "mean_difference": -0.213, "mean_absolute_difference_as_percent_of_the_mean_size": 73.1, "mean_absolute_difference_in_changes_between_members_as_percent_of_their_mean_size": 42.4}, "one-shot HSE06 against r²SCAN+rVV10": {"on_each_member's_sign": {"agree": 9, "disagree": 0}, "on_each_pair's_order": {"agree": 29, "disagree": 1, "too_close_to_tell": 6}, "mean_difference": -0.103, "mean_absolute_difference_as_percent_of_the_mean_size": 35.4, "mean_absolute_difference_in_changes_between_members_as_percent_of_their_mean_size": 48.3}}}, {"quantity": "the film's energy over the compound's usual crystal, against free H2O at 0 K, in meV per cation", "methods_and_checks": ["Single points, in VASP unless another code is named, on r²SCAN+rVV10 structures that the learned potential PET-MAD searched, at 0 K with static nuclei. One-shot HSE06 is HSE06's energy and levels on r²SCAN+rVV10's orbitals, without self-consistency. r²SCAN+rVV10's adsorption energies of water, with no vibrations, against 10 heats measured on oxides' powders: 39% off on average (our mark is 25%), and 10 are too large in size; the changes between them are 59% off (mark 50%), and 26 of 33 go the right way. This missed our marks. r²SCAN+rVV10's adsorption energies of water and ammonia, with no vibrations, against 6 from thermal desorption off single faces of TiO2 and MgO: 24% off on average (our mark is 25%), and 5 are too large in size; the changes between them are 40% off (mark 50%), and 6 of 6 go the right way. This met our marks. r²SCAN+rVV10's surface energies with water, against 7 measured on powders: 62% off on average (our mark is 25%), and 0 are too large in size; the changes between them are 92% off (mark 50%), and 13 of 17 go the right way. This missed our marks. A search with twice the effort, from another seed, found a lower form, by over 0.02 J/m², in 3 of 34 films with an ending or moved ions that keep their phase. The largest gain was 0.09 J/m², or 8% of their mean surface energy. The records give the forms so found, but a film with no such start may have missed as much."], "members": [{"member": "cubic (Fm-3m), (110)", "note": "It has left its phase, as it was cut, and its middle fits the polar orthorhombic (Pca2₁) crystal.", "r²SCAN+rVV10": 114.7, "r²SCAN": 98.5, "PBEsol": 74.4, "LDA": 22.9, "one-shot HSE06": 107.0}, {"member": "monoclinic (P2₁/c), (-101)", "r²SCAN+rVV10": 61.1, "r²SCAN": 31.4, "PBEsol": 19.3, "LDA": -8.7, "one-shot HSE06": 35.7}, {"member": "monoclinic (P2₁/c), (011)", "r²SCAN+rVV10": 78.0, "r²SCAN": 44.1, "PBEsol": 45.9, "LDA": 24.0, "one-shot HSE06": 43.0}, {"member": "monoclinic (P2₁/c), (101)", "r²SCAN+rVV10": 139.2, "r²SCAN": 98.1, "PBEsol": 90.1, "LDA": 72.8, "one-shot HSE06": 96.1}, {"member": "monoclinic (P2₁/c), (110)", "r²SCAN+rVV10": 86.1, "r²SCAN": 51.9, "PBEsol": 34.4, "LDA": 10.6, "one-shot HSE06": 51.0}, {"member": "non-polar orthorhombic (Pbcn), (011)", "note": "A film that we count as having left this phase is 0.41 J/m² lower in r²SCAN+rVV10. ZrO2's free Pbcn crystal isn't quite a minimum in r²SCAN+rVV10. Any faces with which it leaves its phase are passed over, so its faces needn't be those that it has at other thicknesses. The bare film that its change counts from lies on another cut of the crystal, so that change includes rearranging the film from one cut to the other. The bare film that its change counts from is only metastable, 0.10 J/m² over one that has left the phase, in r²SCAN+rVV10.", "r²SCAN+rVV10": 265.5, "r²SCAN": 220.4, "PBEsol": 241.7, "LDA": 257.4, "one-shot HSE06": 217.6}, {"member": "non-polar orthorhombic (Pbcn), (101)", "note": "A film that we count as having left this phase is 0.13 J/m² lower in r²SCAN+rVV10. ZrO2's free Pbcn crystal isn't quite a minimum in r²SCAN+rVV10. Any faces with which it leaves its phase are passed over, so its faces needn't be those that it has at other thicknesses.", "r²SCAN+rVV10": 230.3, "r²SCAN": 184.7, "PBEsol": 206.4, "LDA": 218.8, "one-shot HSE06": 189.3}, {"member": "polar orthorhombic (Pca2₁), (011)", "note": "A film that we count as having left this phase is 0.09 J/m² lower in r²SCAN+rVV10. Its faces have over 11 μC/cm² of uncancelled charge. The bare film that its change counts from is only metastable, 0.37 J/m² over one that has left the phase, in r²SCAN+rVV10.", "r²SCAN+rVV10": 180.0, "r²SCAN": 154.3, "PBEsol": 135.9, "LDA": 105.1, "one-shot HSE06": 161.5}, {"member": "polar orthorhombic (Pca2₁), (101)", "note": "A film that we count as having left this phase is 0.34 J/m² lower in r²SCAN+rVV10. Its faces have over 11 μC/cm² of uncancelled charge. Any faces with which it leaves its phase are passed over, so its faces needn't be those that it has at other thicknesses. It lies on another cut of the crystal than the one that breaks the fewest bonds, on which it ended higher or left its phase. Its cut leaves part of a rumpled layer on each face, so each of its layers here joins parts of two. Like films may lie on either cut, and a difference between them can be mainly due to that. The bare film that its change counts from lies on another cut of the crystal, so that change includes rearranging the film from one cut to the other. The bare film that its change counts from is only metastable, 0.24 J/m² over one that has left the phase, in r²SCAN+rVV10.", "r²SCAN+rVV10": 195.6, "r²SCAN": 168.3, "PBEsol": 170.9, "LDA": 144.6, "one-shot HSE06": 176.4}, {"member": "polar orthorhombic (Pca2₁), (110)", "r²SCAN+rVV10": 92.1, "r²SCAN": 71.6, "PBEsol": 72.8, "LDA": 35.4, "one-shot HSE06": 81.7}, {"member": "tetragonal (P4₂/nmc), (100)", "r²SCAN+rVV10": 152.5, "r²SCAN": 132.5, "PBEsol": 115.1, "LDA": 74.9, "one-shot HSE06": 148.3}, {"member": "tetragonal (P4₂/nmc), (112)", "note": "A film that we count as having left this phase is 0.10 J/m² lower in r²SCAN+rVV10. Any faces with which it leaves its phase are passed over, so its faces needn't be those that it has at other thicknesses. The bare film that its change counts from is only metastable, 0.11 J/m² over one that has left the phase, in r²SCAN+rVV10.", "r²SCAN+rVV10": 126.3, "r²SCAN": 106.8, "PBEsol": 113.2, "LDA": 78.3, "one-shot HSE06": 123.9}], "agreement": {"margin": 3.0, "all methods": {"on_each_member's_sign": {"agree": 11, "disagree": 1}, "on_each_pair's_order": {"agree": 59, "disagree": 5, "too_close_to_tell": 2}}, "r²SCAN against r²SCAN+rVV10": {"on_each_member's_sign": {"agree": 12, "disagree": 0}, "on_each_pair's_order": {"agree": 64, "disagree": 1, "too_close_to_tell": 1}, "mean_difference": -29.9, "mean_absolute_difference_as_percent_of_the_mean_size": 20.8, "mean_absolute_difference_in_changes_between_members_as_percent_of_their_mean_size": 16.1}, "PBEsol against r²SCAN+rVV10": {"on_each_member's_sign": {"agree": 12, "disagree": 0}, "on_each_pair's_order": {"agree": 62, "disagree": 2, "too_close_to_tell": 2}, "mean_difference": -33.4, "mean_absolute_difference_as_percent_of_the_mean_size": 23.3, "mean_absolute_difference_in_changes_between_members_as_percent_of_their_mean_size": 19.7}, "LDA against r²SCAN+rVV10": {"on_each_member's_sign": {"agree": 11, "disagree": 1}, "on_each_pair's_order": {"agree": 60, "disagree": 4, "too_close_to_tell": 2}, "mean_difference": -57.1, "mean_absolute_difference_as_percent_of_the_mean_size": 39.8, "mean_absolute_difference_in_changes_between_members_as_percent_of_their_mean_size": 38.1}, "one-shot HSE06 against r²SCAN+rVV10": {"on_each_member's_sign": {"agree": 12, "disagree": 0}, "on_each_pair's_order": {"agree": 64, "disagree": 2}, "mean_difference": -24.2, "mean_absolute_difference_as_percent_of_the_mean_size": 16.8, "mean_absolute_difference_in_changes_between_members_as_percent_of_their_mean_size": 25.5}}}, {"quantity": "the film's gap, in eV", "methods_and_checks": ["Single points, in VASP unless another code is named, on r²SCAN+rVV10 structures that the learned potential PET-MAD searched, at 0 K with static nuclei. One-shot HSE06 is HSE06's energy and levels on r²SCAN+rVV10's orbitals, without self-consistency. The crystals' ionisation energies in HSE06, one-shot or self-consistent, against 9 from photoemission on oxides and GaN: 7% off on average (our mark is 10%), and 3 are too large in size; the changes between them are 71% off (mark 50%), and 24 of 27 go the right way. This missed our marks. A search with twice the effort, from another seed, found a lower form, by over 0.02 J/m², in 3 of 34 films with an ending or moved ions that keep their phase. The largest gain was 0.09 J/m², or 8% of their mean surface energy. The records give the forms so found, but a film with no such start may have missed as much. With hydrogen on the faces, the levels depend on which of several nearly tied arrangements is lowest. In 33 of our first 94 watered films with several forms, those within 0.1 eV of each other differed by over 0.5 eV in the vacuum's step, and by up to 1.9 eV, or 30% of an ionisation energy. One-shot gaps are wider than self-consistent ones by 10% in TiO2, 32% in CeO2, and within 5% of them in our other compounds that had both."], "members": [{"member": "cubic (Fm-3m), (110)", "note": "It has left its phase, as it was cut, and its middle fits the polar orthorhombic (Pca2₁) crystal.", "r²SCAN+rVV10": 4.49, "one-shot HSE06": 5.72}, {"member": "monoclinic (P2₁/c), (-101)", "r²SCAN+rVV10": 4.23, "one-shot HSE06": 5.41}, {"member": "monoclinic (P2₁/c), (011)", "r²SCAN+rVV10": 4.29, "one-shot HSE06": 5.46}, {"member": "monoclinic (P2₁/c), (101)", "r²SCAN+rVV10": 4.52, "one-shot HSE06": 5.75}, {"member": "monoclinic (P2₁/c), (110)", "r²SCAN+rVV10": 4.27, "one-shot HSE06": 5.47}, {"member": "non-polar orthorhombic (Pbcn), (011)", "note": "A film that we count as having left this phase is 0.41 J/m² lower in r²SCAN+rVV10. ZrO2's free Pbcn crystal isn't quite a minimum in r²SCAN+rVV10. Any faces with which it leaves its phase are passed over, so its faces needn't be those that it has at other thicknesses. The bare film that its change counts from lies on another cut of the crystal, so that change includes rearranging the film from one cut to the other. The bare film that its change counts from is only metastable, 0.10 J/m² over one that has left the phase, in r²SCAN+rVV10.", "r²SCAN+rVV10": 4.6, "one-shot HSE06": 5.87}, {"member": "non-polar orthorhombic (Pbcn), (101)", "note": "A film that we count as having left this phase is 0.13 J/m² lower in r²SCAN+rVV10. ZrO2's free Pbcn crystal isn't quite a minimum in r²SCAN+rVV10. Any faces with which it leaves its phase are passed over, so its faces needn't be those that it has at other thicknesses.", "r²SCAN+rVV10": 4.69, "one-shot HSE06": 5.92}, {"member": "polar orthorhombic (Pca2₁), (011)", "note": "A film that we count as having left this phase is 0.09 J/m² lower in r²SCAN+rVV10. Its faces have over 11 μC/cm² of uncancelled charge. The bare film that its change counts from is only metastable, 0.37 J/m² over one that has left the phase, in r²SCAN+rVV10.", "r²SCAN+rVV10": 3.28, "one-shot HSE06": 4.43}, {"member": "polar orthorhombic (Pca2₁), (101)", "note": "A film that we count as having left this phase is 0.34 J/m² lower in r²SCAN+rVV10. Its faces have over 11 μC/cm² of uncancelled charge. Any faces with which it leaves its phase are passed over, so its faces needn't be those that it has at other thicknesses. It lies on another cut of the crystal than the one that breaks the fewest bonds, on which it ended higher or left its phase. Its cut leaves part of a rumpled layer on each face, so each of its layers here joins parts of two. Like films may lie on either cut, and a difference between them can be mainly due to that. The bare film that its change counts from lies on another cut of the crystal, so that change includes rearranging the film from one cut to the other. The bare film that its change counts from is only metastable, 0.24 J/m² over one that has left the phase, in r²SCAN+rVV10.", "r²SCAN+rVV10": 3.08, "one-shot HSE06": 4.33}, {"member": "polar orthorhombic (Pca2₁), (110)", "r²SCAN+rVV10": 4.56, "one-shot HSE06": 5.78}, {"member": "tetragonal (P4₂/nmc), (100)", "r²SCAN+rVV10": 4.54, "one-shot HSE06": 5.58}, {"member": "tetragonal (P4₂/nmc), (112)", "note": "A film that we count as having left this phase is 0.10 J/m² lower in r²SCAN+rVV10. Any faces with which it leaves its phase are passed over, so its faces needn't be those that it has at other thicknesses. The bare film that its change counts from is only metastable, 0.11 J/m² over one that has left the phase, in r²SCAN+rVV10.", "r²SCAN+rVV10": 4.75, "one-shot HSE06": 5.97}], "agreement": {"margin": 0.05, "one-shot HSE06 against r²SCAN+rVV10": {"on_each_member's_sign": {"agree": 12, "disagree": 0}, "on_each_pair's_order": {"agree": 55, "disagree": 0, "too_close_to_tell": 11}, "mean_difference": 1.2, "mean_absolute_difference_as_percent_of_the_mean_size": 28.1, "mean_absolute_difference_in_changes_between_members_as_percent_of_their_mean_size": 11.7}}}, {"quantity": "the crystal's ionisation energy through the film's faces, as their mean, in eV", "methods_and_checks": ["Single points, in VASP unless another code is named, on r²SCAN+rVV10 structures that the learned potential PET-MAD searched, at 0 K with static nuclei. One-shot HSE06 is HSE06's energy and levels on r²SCAN+rVV10's orbitals, without self-consistency. The crystals' ionisation energies in HSE06, one-shot or self-consistent, against 9 from photoemission on oxides and GaN: 7% off on average (our mark is 10%), and 3 are too large in size; the changes between them are 71% off (mark 50%), and 24 of 27 go the right way. This missed our marks. A search with twice the effort, from another seed, found a lower form, by over 0.02 J/m², in 3 of 34 films with an ending or moved ions that keep their phase. The largest gain was 0.09 J/m², or 8% of their mean surface energy. The records give the forms so found, but a film with no such start may have missed as much. With hydrogen on the faces, the levels depend on which of several nearly tied arrangements is lowest. In 33 of our first 94 watered films with several forms, those within 0.1 eV of each other differed by over 0.5 eV in the vacuum's step, and by up to 1.9 eV, or 30% of an ionisation energy. One-shot gaps are wider than self-consistent ones by 10% in TiO2, 32% in CeO2, and within 5% of them in our other compounds that had both."], "members": [{"member": "cubic (Fm-3m), (110)", "note": "It has left its phase, as it was cut, and its middle fits the polar orthorhombic (Pca2₁) crystal."}, {"member": "monoclinic (P2₁/c), (-101)", "r²SCAN+rVV10": 6.59, "one-shot HSE06": 7.32}, {"member": "monoclinic (P2₁/c), (011)", "r²SCAN+rVV10": 6.73, "one-shot HSE06": 7.46}, {"member": "monoclinic (P2₁/c), (101)", "r²SCAN+rVV10": 7.12, "one-shot HSE06": 7.86}, {"member": "monoclinic (P2₁/c), (110)", "r²SCAN+rVV10": 5.85, "one-shot HSE06": 6.58}, {"member": "non-polar orthorhombic (Pbcn), (011)", "note": "A film that we count as having left this phase is 0.41 J/m² lower in r²SCAN+rVV10. ZrO2's free Pbcn crystal isn't quite a minimum in r²SCAN+rVV10. Any faces with which it leaves its phase are passed over, so its faces needn't be those that it has at other thicknesses. The bare film that its change counts from lies on another cut of the crystal, so that change includes rearranging the film from one cut to the other. The bare film that its change counts from is only metastable, 0.10 J/m² over one that has left the phase, in r²SCAN+rVV10.", "r²SCAN+rVV10": 7.22, "one-shot HSE06": 7.97}, {"member": "non-polar orthorhombic (Pbcn), (101)", "note": "A film that we count as having left this phase is 0.13 J/m² lower in r²SCAN+rVV10. ZrO2's free Pbcn crystal isn't quite a minimum in r²SCAN+rVV10. Any faces with which it leaves its phase are passed over, so its faces needn't be those that it has at other thicknesses.", "r²SCAN+rVV10": 7.01, "one-shot HSE06": 7.76}, {"member": "polar orthorhombic (Pca2₁), (011)", "note": "A film that we count as having left this phase is 0.09 J/m² lower in r²SCAN+rVV10. Its faces have over 11 μC/cm² of uncancelled charge. The bare film that its change counts from is only metastable, 0.37 J/m² over one that has left the phase, in r²SCAN+rVV10."}, {"member": "polar orthorhombic (Pca2₁), (101)", "note": "A film that we count as having left this phase is 0.34 J/m² lower in r²SCAN+rVV10. Its faces have over 11 μC/cm² of uncancelled charge. Any faces with which it leaves its phase are passed over, so its faces needn't be those that it has at other thicknesses. It lies on another cut of the crystal than the one that breaks the fewest bonds, on which it ended higher or left its phase. Its cut leaves part of a rumpled layer on each face, so each of its layers here joins parts of two. Like films may lie on either cut, and a difference between them can be mainly due to that. The bare film that its change counts from lies on another cut of the crystal, so that change includes rearranging the film from one cut to the other. The bare film that its change counts from is only metastable, 0.24 J/m² over one that has left the phase, in r²SCAN+rVV10."}, {"member": "polar orthorhombic (Pca2₁), (110)", "r²SCAN+rVV10": 6.67, "one-shot HSE06": 7.42}, {"member": "tetragonal (P4₂/nmc), (100)", "r²SCAN+rVV10": 5.62, "one-shot HSE06": 6.34}, {"member": "tetragonal (P4₂/nmc), (112)", "note": "A film that we count as having left this phase is 0.10 J/m² lower in r²SCAN+rVV10. Any faces with which it leaves its phase are passed over, so its faces needn't be those that it has at other thicknesses. The bare film that its change counts from is only metastable, 0.11 J/m² over one that has left the phase, in r²SCAN+rVV10.", "r²SCAN+rVV10": 6.98, "one-shot HSE06": 7.7}], "agreement": {"margin": 0.05, "one-shot HSE06 against r²SCAN+rVV10": {"on_each_member's_sign": {"agree": 9, "disagree": 0}, "on_each_pair's_order": {"agree": 34, "disagree": 0, "too_close_to_tell": 2}, "mean_difference": 0.736, "mean_absolute_difference_as_percent_of_the_mean_size": 11.1, "mean_absolute_difference_in_changes_between_members_as_percent_of_their_mean_size": 2.3}}}, {"quantity": "the mean surface stress, in N/m", "methods_and_checks": ["Single points, in VASP unless another code is named, on r²SCAN+rVV10 structures that the learned potential PET-MAD searched, at 0 K with static nuclei. One-shot HSE06 is HSE06's energy and levels on r²SCAN+rVV10's orbitals, without self-consistency. It hasn't been checked against measurements. A search with twice the effort, from another seed, found a lower form, by over 0.02 J/m², in 3 of 34 films with an ending or moved ions that keep their phase. The largest gain was 0.09 J/m², or 8% of their mean surface energy. The records give the forms so found, but a film with no such start may have missed as much."], "members": [{"member": "cubic (Fm-3m), (110)", "note": "It has left its phase, as it was cut, and its middle fits the polar orthorhombic (Pca2₁) crystal."}, {"member": "monoclinic (P2₁/c), (-101)", "r²SCAN+rVV10": 0.9}, {"member": "monoclinic (P2₁/c), (011)", "r²SCAN+rVV10": -0.66}, {"member": "monoclinic (P2₁/c), (101)", "r²SCAN+rVV10": 0.24}, {"member": "monoclinic (P2₁/c), (110)", "r²SCAN+rVV10": 0.09}, {"member": "non-polar orthorhombic (Pbcn), (011)", "note": "A film that we count as having left this phase is 0.41 J/m² lower in r²SCAN+rVV10. ZrO2's free Pbcn crystal isn't quite a minimum in r²SCAN+rVV10. Any faces with which it leaves its phase are passed over, so its faces needn't be those that it has at other thicknesses. The bare film that its change counts from lies on another cut of the crystal, so that change includes rearranging the film from one cut to the other. The bare film that its change counts from is only metastable, 0.10 J/m² over one that has left the phase, in r²SCAN+rVV10.", "r²SCAN+rVV10": 2.64}, {"member": "non-polar orthorhombic (Pbcn), (101)", "note": "A film that we count as having left this phase is 0.13 J/m² lower in r²SCAN+rVV10. ZrO2's free Pbcn crystal isn't quite a minimum in r²SCAN+rVV10. Any faces with which it leaves its phase are passed over, so its faces needn't be those that it has at other thicknesses.", "r²SCAN+rVV10": 3.32}, {"member": "polar orthorhombic (Pca2₁), (011)", "note": "A film that we count as having left this phase is 0.09 J/m² lower in r²SCAN+rVV10. Its faces have over 11 μC/cm² of uncancelled charge. The bare film that its change counts from is only metastable, 0.37 J/m² over one that has left the phase, in r²SCAN+rVV10."}, {"member": "polar orthorhombic (Pca2₁), (101)", "note": "A film that we count as having left this phase is 0.34 J/m² lower in r²SCAN+rVV10. Its faces have over 11 μC/cm² of uncancelled charge. Any faces with which it leaves its phase are passed over, so its faces needn't be those that it has at other thicknesses. It lies on another cut of the crystal than the one that breaks the fewest bonds, on which it ended higher or left its phase. Its cut leaves part of a rumpled layer on each face, so each of its layers here joins parts of two. Like films may lie on either cut, and a difference between them can be mainly due to that. The bare film that its change counts from lies on another cut of the crystal, so that change includes rearranging the film from one cut to the other. The bare film that its change counts from is only metastable, 0.24 J/m² over one that has left the phase, in r²SCAN+rVV10."}, {"member": "polar orthorhombic (Pca2₁), (110)", "r²SCAN+rVV10": -1.02}, {"member": "tetragonal (P4₂/nmc), (100)", "r²SCAN+rVV10": 1.09}, {"member": "tetragonal (P4₂/nmc), (112)", "note": "A film that we count as having left this phase is 0.10 J/m² lower in r²SCAN+rVV10. Any faces with which it leaves its phase are passed over, so its faces needn't be those that it has at other thicknesses. The bare film that its change counts from is only metastable, 0.11 J/m² over one that has left the phase, in r²SCAN+rVV10.", "r²SCAN+rVV10": 0.38}]}, {"quantity": "the energy of the change from the bare film, against free H2O at 0 K, in eV for each (H2O taken up)", "methods_and_checks": ["Single points, in VASP unless another code is named, on r²SCAN+rVV10 structures that the learned potential PET-MAD searched, at 0 K with static nuclei. One-shot HSE06 is HSE06's energy and levels on r²SCAN+rVV10's orbitals, without self-consistency. r²SCAN+rVV10's adsorption energies of water, with no vibrations, against 10 heats measured on oxides' powders: 39% off on average (our mark is 25%), and 10 are too large in size; the changes between them are 59% off (mark 50%), and 26 of 33 go the right way. This missed our marks. r²SCAN+rVV10's adsorption energies of water and ammonia, with no vibrations, against 6 from thermal desorption off single faces of TiO2 and MgO: 24% off on average (our mark is 25%), and 5 are too large in size; the changes between them are 40% off (mark 50%), and 6 of 6 go the right way. This met our marks. r²SCAN+rVV10's surface energies with water, against 7 measured on powders: 62% off on average (our mark is 25%), and 0 are too large in size; the changes between them are 92% off (mark 50%), and 13 of 17 go the right way. This missed our marks. A search with twice the effort, from another seed, found a lower form, by over 0.02 J/m², in 3 of 34 films with an ending or moved ions that keep their phase. The largest gain was 0.09 J/m², or 8% of their mean surface energy. The records give the forms so found, but a film with no such start may have missed as much."], "members": [{"member": "monoclinic (P2₁/c), (-101)", "r²SCAN+rVV10": -1.582, "r²SCAN": -1.492, "PBEsol": -1.404, "LDA": -1.71, "one-shot HSE06": -1.367}, {"member": "monoclinic (P2₁/c), (011)", "r²SCAN+rVV10": -1.821, "r²SCAN": -1.705, "PBEsol": -1.58, "LDA": -1.904, "one-shot HSE06": -1.587}, {"member": "monoclinic (P2₁/c), (101)", "r²SCAN+rVV10": -1.943, "r²SCAN": -1.805, "PBEsol": -1.725, "LDA": -2.116, "one-shot HSE06": -1.655}, {"member": "monoclinic (P2₁/c), (110)", "r²SCAN+rVV10": -1.714, "r²SCAN": -1.587, "PBEsol": -1.513, "LDA": -1.838, "one-shot HSE06": -1.447}, {"member": "non-polar orthorhombic (Pbcn), (011)", "note": "A film that we count as having left this phase is 0.41 J/m² lower in r²SCAN+rVV10. ZrO2's free Pbcn crystal isn't quite a minimum in r²SCAN+rVV10. Any faces with which it leaves its phase are passed over, so its faces needn't be those that it has at other thicknesses. The bare film that its change counts from lies on another cut of the crystal, so that change includes rearranging the film from one cut to the other. The bare film that its change counts from is only metastable, 0.10 J/m² over one that has left the phase, in r²SCAN+rVV10.", "r²SCAN+rVV10": -1.762, "r²SCAN": -1.668, "PBEsol": -1.489, "LDA": -1.727, "one-shot HSE06": -1.518}, {"member": "polar orthorhombic (Pca2₁), (011)", "note": "A film that we count as having left this phase is 0.09 J/m² lower in r²SCAN+rVV10. Its faces have over 11 μC/cm² of uncancelled charge. The bare film that its change counts from is only metastable, 0.37 J/m² over one that has left the phase, in r²SCAN+rVV10.", "r²SCAN+rVV10": -1.706, "r²SCAN": -1.578, "PBEsol": -1.523, "LDA": -1.868, "one-shot HSE06": -1.454}, {"member": "polar orthorhombic (Pca2₁), (101)", "note": "A film that we count as having left this phase is 0.34 J/m² lower in r²SCAN+rVV10. Its faces have over 11 μC/cm² of uncancelled charge. Any faces with which it leaves its phase are passed over, so its faces needn't be those that it has at other thicknesses. It lies on another cut of the crystal than the one that breaks the fewest bonds, on which it ended higher or left its phase. Its cut leaves part of a rumpled layer on each face, so each of its layers here joins parts of two. Like films may lie on either cut, and a difference between them can be mainly due to that. The bare film that its change counts from lies on another cut of the crystal, so that change includes rearranging the film from one cut to the other. The bare film that its change counts from is only metastable, 0.24 J/m² over one that has left the phase, in r²SCAN+rVV10.", "r²SCAN+rVV10": -1.837, "r²SCAN": -1.727, "PBEsol": -1.59, "LDA": -1.923, "one-shot HSE06": -1.604}, {"member": "polar orthorhombic (Pca2₁), (110)", "r²SCAN+rVV10": -1.957, "r²SCAN": -1.832, "PBEsol": -1.689, "LDA": -2.017, "one-shot HSE06": -1.699}, {"member": "tetragonal (P4₂/nmc), (112)", "note": "A film that we count as having left this phase is 0.10 J/m² lower in r²SCAN+rVV10. Any faces with which it leaves its phase are passed over, so its faces needn't be those that it has at other thicknesses. The bare film that its change counts from is only metastable, 0.11 J/m² over one that has left the phase, in r²SCAN+rVV10.", "r²SCAN+rVV10": -1.942, "r²SCAN": -1.803, "PBEsol": -1.668, "LDA": -2.026, "one-shot HSE06": -1.66}], "agreement": {"margin": 0.03, "all methods": {"on_each_member's_sign": {"agree": 9, "disagree": 0}, "on_each_pair's_order": {"agree": 28, "disagree": 3, "too_close_to_tell": 5}}, "r²SCAN against r²SCAN+rVV10": {"on_each_member's_sign": {"agree": 9, "disagree": 0}, "on_each_pair's_order": {"agree": 31, "disagree": 0, "too_close_to_tell": 5}, "mean_difference": 0.119, "mean_absolute_difference_as_percent_of_the_mean_size": 6.6, "mean_absolute_difference_in_changes_between_members_as_percent_of_their_mean_size": 13.7}, "PBEsol against r²SCAN+rVV10": {"on_each_member's_sign": {"agree": 9, "disagree": 0}, "on_each_pair's_order": {"agree": 29, "disagree": 1, "too_close_to_tell": 6}, "mean_difference": 0.231, "mean_absolute_difference_as_percent_of_the_mean_size": 12.8, "mean_absolute_difference_in_changes_between_members_as_percent_of_their_mean_size": 29.8}, "LDA against r²SCAN+rVV10": {"on_each_member's_sign": {"agree": 9, "disagree": 0}, "on_each_pair's_order": {"agree": 28, "disagree": 2, "too_close_to_tell": 6}, "mean_difference": -0.0961, "mean_absolute_difference_as_percent_of_the_mean_size": 5.7, "mean_absolute_difference_in_changes_between_members_as_percent_of_their_mean_size": 46.2}, "one-shot HSE06 against r²SCAN+rVV10": {"on_each_member's_sign": {"agree": 9, "disagree": 0}, "on_each_pair's_order": {"agree": 31, "disagree": 0, "too_close_to_tell": 5}, "mean_difference": 0.253, "mean_absolute_difference_as_percent_of_the_mean_size": 14.0, "mean_absolute_difference_in_changes_between_members_as_percent_of_their_mean_size": 18.9}}}, {"quantity": "the vacuum's level beside the polarisation's negative face, over that beside its positive one, in eV", "methods_and_checks": ["Single points, in VASP unless another code is named, on r²SCAN+rVV10 structures that the learned potential PET-MAD searched, at 0 K with static nuclei. One-shot HSE06 is HSE06's energy and levels on r²SCAN+rVV10's orbitals, without self-consistency. It hasn't been checked against measurements. A search with twice the effort, from another seed, found a lower form, by over 0.02 J/m², in 3 of 34 films with an ending or moved ions that keep their phase. The largest gain was 0.09 J/m², or 8% of their mean surface energy. The records give the forms so found, but a film with no such start may have missed as much. With hydrogen on the faces, the levels depend on which of several nearly tied arrangements is lowest. In 33 of our first 94 watered films with several forms, those within 0.1 eV of each other differed by over 0.5 eV in the vacuum's step, and by up to 1.9 eV, or 30% of an ionisation energy."], "members": [{"member": "polar orthorhombic (Pca2₁), (011)", "note": "A film that we count as having left this phase is 0.09 J/m² lower in r²SCAN+rVV10. Its faces have over 11 μC/cm² of uncancelled charge. The bare film that its change counts from is only metastable, 0.37 J/m² over one that has left the phase, in r²SCAN+rVV10.", "r²SCAN+rVV10": 2.05, "r²SCAN": 2.05, "PBEsol": 1.88, "LDA": 1.92}, {"member": "polar orthorhombic (Pca2₁), (101)", "note": "A film that we count as having left this phase is 0.34 J/m² lower in r²SCAN+rVV10. Its faces have over 11 μC/cm² of uncancelled charge. Any faces with which it leaves its phase are passed over, so its faces needn't be those that it has at other thicknesses. It lies on another cut of the crystal than the one that breaks the fewest bonds, on which it ended higher or left its phase. Its cut leaves part of a rumpled layer on each face, so each of its layers here joins parts of two. Like films may lie on either cut, and a difference between them can be mainly due to that. The bare film that its change counts from lies on another cut of the crystal, so that change includes rearranging the film from one cut to the other. The bare film that its change counts from is only metastable, 0.24 J/m² over one that has left the phase, in r²SCAN+rVV10.", "r²SCAN+rVV10": 2.46, "r²SCAN": 2.45, "PBEsol": 2.28, "LDA": 2.33}], "agreement": {"margin": 0.05, "all methods": {"on_each_member's_sign": {"agree": 2, "disagree": 0}, "on_each_pair's_order": {"agree": 1, "disagree": 0}}, "r²SCAN against r²SCAN+rVV10": {"on_each_member's_sign": {"agree": 2, "disagree": 0}, "on_each_pair's_order": {"agree": 1, "disagree": 0}, "mean_difference": -0.005, "mean_absolute_difference_as_percent_of_the_mean_size": 0.2, "mean_absolute_difference_in_changes_between_members_as_percent_of_their_mean_size": 2.4}, "PBEsol against r²SCAN+rVV10": {"on_each_member's_sign": {"agree": 2, "disagree": 0}, "on_each_pair's_order": {"agree": 1, "disagree": 0}, "mean_difference": -0.175, "mean_absolute_difference_as_percent_of_the_mean_size": 7.8, "mean_absolute_difference_in_changes_between_members_as_percent_of_their_mean_size": 2.4}, "LDA against r²SCAN+rVV10": {"on_each_member's_sign": {"agree": 2, "disagree": 0}, "on_each_pair's_order": {"agree": 1, "disagree": 0}, "mean_difference": -0.13, "mean_absolute_difference_as_percent_of_the_mean_size": 5.8, "mean_absolute_difference_in_changes_between_members_as_percent_of_their_mean_size": 0.0}}}, {"quantity": "the polar shift in the film's middle, as a percentage of the crystal's", "methods_and_checks": ["Single points, in VASP unless another code is named, on r²SCAN+rVV10 structures that the learned potential PET-MAD searched, at 0 K with static nuclei. One-shot HSE06 is HSE06's energy and levels on r²SCAN+rVV10's orbitals, without self-consistency. It hasn't been checked against measurements. A search with twice the effort, from another seed, found a lower form, by over 0.02 J/m², in 3 of 34 films with an ending or moved ions that keep their phase. The largest gain was 0.09 J/m², or 8% of their mean surface energy. The records give the forms so found, but a film with no such start may have missed as much. With hydrogen on the faces, the levels depend on which of several nearly tied arrangements is lowest. In 33 of our first 94 watered films with several forms, those within 0.1 eV of each other differed by over 0.5 eV in the vacuum's step, and by up to 1.9 eV, or 30% of an ionisation energy."], "members": [{"member": "polar orthorhombic (Pca2₁), (011)", "note": "A film that we count as having left this phase is 0.09 J/m² lower in r²SCAN+rVV10. Its faces have over 11 μC/cm² of uncancelled charge. The bare film that its change counts from is only metastable, 0.37 J/m² over one that has left the phase, in r²SCAN+rVV10.", "r²SCAN+rVV10": 61.0}, {"member": "polar orthorhombic (Pca2₁), (101)", "note": "A film that we count as having left this phase is 0.34 J/m² lower in r²SCAN+rVV10. Its faces have over 11 μC/cm² of uncancelled charge. Any faces with which it leaves its phase are passed over, so its faces needn't be those that it has at other thicknesses. It lies on another cut of the crystal than the one that breaks the fewest bonds, on which it ended higher or left its phase. Its cut leaves part of a rumpled layer on each face, so each of its layers here joins parts of two. Like films may lie on either cut, and a difference between them can be mainly due to that. The bare film that its change counts from lies on another cut of the crystal, so that change includes rearranging the film from one cut to the other. The bare film that its change counts from is only metastable, 0.24 J/m² over one that has left the phase, in r²SCAN+rVV10.", "r²SCAN+rVV10": 48.0}, {"member": "polar orthorhombic (Pca2₁), (110)", "r²SCAN+rVV10": 95.0}]}]}